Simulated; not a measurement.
{"property": "capture of carriers at a defect's level", "host": "rutile GeO₂", "formula": "GeO2", "space_group": "P4_2/mnm", "defect": "Ru on a site of Ge", "symbol": "Ru_Ge", "level": "(+1/0)", "series": ["Capture at the levels of Ru_Ge in rutile GeO₂", "Capture at the (+1/0) level of Ru_Ge in rutile GeO₂, alone and with a neighbouring defect", "Capture at the (+1/0) level of defects on a site of Ge in rutile GeO₂", "Capture at the (+1/0) level of Ru on a cation's site, in several hosts"], "method": "Every value is calculated by DFT, and not measured, in our plane-wave PAW DFT code. Each is under its method's name: the screened hybrid HSE06; DD-r²SCAN, which is r²SCAN with a share of 1/ε∞ = 0.249 of unscreened exact exchange; the middle-range hybrid HISS; or plain r²SCAN, whose gap is too narrow. The cell has 144 sites, on r²SCAN's lattice, with one mean-value k-point and smooth cutoffs centred on 510 eV (HSE06 and HISS) and 540 eV (DD-r²SCAN and r²SCAN). Each charge's start came from a search of many sites, shapes and spins in r²SCAN and HSE06. HSE06 relaxed those starts. To find two states that a downhill path joins, one charge's structure is then given the other charge and relaxed. Each method relaxed both states at those spins, and followed each along the line through the minima, with closed shells kept unpolarised. Lower electronic states were searched for at both minima's structures, and not at the other points. The points take a looser SCF tolerance than the default, which moved a test's energy by under 0.2 meV. Where the carrier leaves its orbital on the defect, the difference of the two curves is extended as a straight line. Levels have Kumagai and Oba's correction (Phys. Rev. B 89, 195205), and count from that method's own band edges. The ions beyond the cell are added, as a second vibration that a point charge displaces, to the relaxation energies, Huang–Rhys factors, light, barriers and cross-sections. Cross-sections follow Alkauskas, Yan and Van de Walle (Phys. Rev. B 90, 075202), on each method's anharmonic curves. All take HSE06's electron–phonon coupling with the bands within 26 meV of the edge, uncorrected for the cell's charge, and a point charge's Sommerfeld factor at HSE06's harmonic mean mass. That analysis is by our own code. There is no spin–orbit coupling, dispersion term, vibrational entropy or narrowing of the gap by vibrations.", "lab_check": {"result": "This kind missed most of the marks that were set before it was compared with measurements. Only its levels passed. The figures are HSE06's, mostly for Si, Ge and GaN, and no gate oxide or silicon nitride was checked.", "levels": "Passed in HSE06 and DD-r²SCAN, and missed in the other two. 55 of 57 were found, and missed by 0.13 eV on average (10% of the gap), and by up to 0.67. DD-r²SCAN's missed by 0.13, HISS's by 0.18 and r²SCAN's by 0.28. Differences within a host missed by 0.14 eV, which is 90% of their mean size, though those over 0.2 eV had the right sign in 93% of pairs. The only three in oxides (Ga₂O₃ and ZnO) were all about 0.4 eV too shallow (34 to 71% of their depth). HSE06's gaps of GaN and AlN are 8% too narrow, and the other hybrids' 5 to 16% too wide. Oxides' gaps may be further off.", "relaxation_energies": "Missed. 20 were too large by 0.17 eV on average (53% of the measured mean), as an offset and not a factor, and the other hybrids' were larger still. In GaN about 0.07 eV of that comes from how the measured ones are defined. Changes within a host were good to 28%, and those over 0.1 eV had the right sign in 96% of pairs. Ten phonon energies were 37% too low, largely as they leave out the ions beyond the cell.", "light": "Missed. All 16 energies were too low, by 0.45 eV on average (17%; DD-r²SCAN's missed by 12% and HISS's by 11%) and by up to 1.3 in ZnO, though changes over 0.2 eV within a host all had the right sign. Ten widths in GaN were within 11% on average, but their order was unreliable.", "cross_sections": "Missed badly. 30 of 44 got a value. The 16 that release under three times their relaxation energy were off by a median factor of 10, and by up to 10⁵. The other 14 were off by a median factor of about 6,000, and by up to 10¹⁰ or more, nearly all too low, as were all 7 at attractive centres.", "barriers": "Missed. The cross-sections' own had a value for only 11, which missed by 0.02 eV on average, or as much as their size. Of the 16 classical barriers on the curves, 8 were under 0.1 eV, and the rest were 0.12 to 2.3 eV. So a high barrier or a small cross-section here doesn't show that the real capture is slow."}, "known_error": "A random sample, of 69 levels of 25 defects, was repeated in HSE06 in a cell about twice as large, at one k-point. In gaps over 2 eV the levels moved by 0.3% of the gap on average, the relaxation energies by 1.5% of their mean and the barriers by 5% of theirs. In narrower gaps those were 1.3%, 7% and 27%, the last mostly in a few cases. Cross-sections typically moved under twofold, but at worst by over 10⁵ (in Ge). By the later, fuller set of those repeats, about one in nine distances between the minima, and one in seven Huang–Rhys factors, moved by 10% or more. Searching 26 crossings in all coordinates changed their barriers by about 20% of their mean, and lowered 5 by over 0.1 eV. In a small cell, VASP's HSE06 repeated 172 sums of the two relaxation energies to 0.3% of their mean in the wider gaps, and to 0.5% in the narrower. In one more it ended in another electronic state, and was 55% higher. A barrier that rests on an extended curve is rough. Searching 47 defects again, with three times the random moves, found a state that was over 0.1 eV lower at 5 of their 154 stable charges (3%), all in oxides.", "definitions": "Q is the mass-weighted distance along the straight line from the higher charge's minimum (x = 0) to the lower's (x = 1). A charge's relaxation energy is its energy at the other's structure above its own minimum. Its phonon energy is from the cell's curvature along Q about that minimum, and its Huang–Rhys factor counts the phonons in its relaxation. A barrier on the curves is the least classical energy at which the two states meet, with the carrier at its band's edge. Tunnelling or a crossing off the line can make a real activation energy far lower, and a repulsive centre's field adds to it. Marcus's is (released − λ)²/4λ, for the mean relaxation energy λ, where the two are within twofold. A capture is inverted if it releases more than the final charge's relaxation energy. Light's energies are vertical ones, between the level and that band's edge. They're given where they lie in the gap and both charges keep the carrier on the defect, and don't show that it glows. A width is at half height, for a Gaussian. It takes one vibration along the line for all those in the cell, and so is narrower than they would give wherever soft and stiff ones both take part. A cross-section is for direct capture by many phonons alone, into one final structure, and is the coefficient over √(3kT/m), with the density-of-states mass. It leaves out capture through excited or hydrogen-like states, other vibrations, Auger capture and light, so a real one can be far larger. The carrier is taken to be in its band, though many oxides trap holes by themselves. A host's atom between the sites, with an empty site beside it, has sometimes just swung aside by about 1 Å, with its bonds whole. A small v is a vacancy.", "band_gap_eV": {"HSE06": 3.77, "DD-r²SCAN": 5.0, "HISS": 5.04, "r²SCAN": 2.5}, "level_above_valence_band_eV": {"HSE06": 0.89, "DD-r²SCAN": 1.46, "HISS": 1.24, "r²SCAN": 0.33}, "distance_between_the_minima_u½Å": {"HSE06": 0.97, "DD-r²SCAN": 1.0, "HISS": 1.02, "r²SCAN": 0.91}, "longest_move_of_an_atom_Å": {"HSE06": 0.05, "DD-r²SCAN": 0.05, "HISS": 0.05, "r²SCAN": 0.04}, "part_of_each_relaxation_energy_from_ions_beyond_the_cell_eV": 0.32, "states": [{"charge": 1, "net_spin_μB": 3, "structure_in_HSE06": "One Ru lies on a 6-fold site of Ge, with 6 O at 1.91 to 1.94 Å.", "relaxation_energy_eV": {"HSE06": 0.71, "DD-r²SCAN": 0.74, "HISS": 0.78, "r²SCAN": 0.64}, "phonon_energy_meV": {"HSE06": 58, "DD-r²SCAN": 59, "HISS": 61, "r²SCAN": 57}, "Huang_Rhys_factor": {"HSE06": 10.0, "DD-r²SCAN": 11.0, "HISS": 11.0, "r²SCAN": 9.1}}, {"charge": 0, "net_spin_μB": 2, "structure_in_HSE06": "One Ru lies on a 6-fold site of Ge, with 6 O at 1.95 Å.", "relaxation_energy_eV": {"HSE06": 0.72, "DD-r²SCAN": 0.76, "HISS": 0.79, "r²SCAN": 0.65}, "phonon_energy_meV": {"HSE06": 59, "DD-r²SCAN": 60, "HISS": 62, "r²SCAN": 58}, "Huang_Rhys_factor": {"HSE06": 10.0, "DD-r²SCAN": 11.0, "HISS": 11.0, "r²SCAN": 9.3}}], "electron_capture": {"reaction": "Ru_Ge(+1) + e⁻ → Ru_Ge(0)", "centre": "attractive", "energy_released_eV": {"HSE06": 2.88, "DD-r²SCAN": 3.54, "HISS": 3.8, "r²SCAN": 2.18}, "barrier_on_the_curves_eV": {"DD-r²SCAN": "over 2.5", "HISS": "over 2.5"}, "Marcus's_barrier_eV": {"HSE06": 1.65, "DD-r²SCAN": "over 2.5", "HISS": "over 2.5", "r²SCAN": 0.91}, "emitted_light_eV": {"HSE06": 2.16, "DD-r²SCAN": 2.79, "HISS": 3.01, "r²SCAN": 1.52}, "its_width_at_0_K_eV": {"HSE06": 0.54, "DD-r²SCAN": 0.56, "HISS": 0.57, "r²SCAN": 0.52}, "absorbed_light_that_frees_the_carrier_eV": {"HSE06": 3.59, "DD-r²SCAN": 4.29, "HISS": 4.58}, "doubts_on_the_cross_section": "In HSE06 the capture releases over three times its relaxation energy, where one vibration gives far too little, and other routes usually take over. An attractive centre often captures much faster through its hydrogen-like states.", "direct_multiphonon_cross_section_at_300_K_cm²": {"HSE06": "under 1e-24", "DD-r²SCAN": "under 1e-24", "HISS": "under 1e-24", "r²SCAN": 4.6e-22}, "in_HSE06": {"coupling_eV_per_u½Å": 0.0057, "coupling_taken_at": "Ru_Ge(0)", "Sommerfeld_factor_at_300_K": 6.5}}, "hole_capture": {"reaction": "Ru_Ge(0) + h⁺ → Ru_Ge(+1)", "centre": "neutral", "energy_released_eV": {"HSE06": 0.89, "DD-r²SCAN": 1.46, "HISS": 1.24, "r²SCAN": 0.33}, "barrier_on_the_curves_eV": {"HSE06": 0.01, "HISS": 0.07, "r²SCAN": 0.04}, "Marcus's_barrier_eV": {"HSE06": 0.01, "DD-r²SCAN": 0.17, "HISS": 0.06, "r²SCAN": 0.04}, "emitted_light_eV": {"HSE06": 0.18, "DD-r²SCAN": 0.71, "HISS": 0.46}, "its_width_at_0_K_eV": {"DD-r²SCAN": 0.55}, "absorbed_light_that_frees_the_carrier_eV": {"HSE06": 1.61, "DD-r²SCAN": 2.21, "HISS": 2.03, "r²SCAN": 0.98}, "doubts_on_the_cross_section": "The coupling along the line is very weak, as it is where symmetry forbids it, so other vibrations, or a band just past the edge, may carry the capture.", "direct_multiphonon_cross_section_at_300_K_cm²": {"HSE06": 1.7e-22, "DD-r²SCAN": 9.9e-24, "HISS": 6.2e-23, "r²SCAN": 5.2e-23}, "its_range_among_the_hybrids_in_decades": 1.2, "in_HSE06": {"coupling_eV_per_u½Å": 0.0, "coupling_taken_at": "Ru_Ge(+1)", "Sommerfeld_factor_at_300_K": 1.0, "coefficient_at_300_K_cm³_per_s": 1.7e-15, "cross_section_cm²": {"150 K": 2.4e-22, "450 K": 1.4e-22}, "its_activation_energy_near_300_K_eV": -0.01}}, "agreement_between_methods": {"the_level_lies": {"in the gap's lower half": "HSE06, DD-r²SCAN, HISS and r²SCAN"}, "the_lower_barrier_on_the_curves_is": {"the hole's": "HSE06, DD-r²SCAN, HISS and r²SCAN"}, "the_electron's_capture_is": {"inverted": "HSE06, DD-r²SCAN, HISS and r²SCAN"}, "the_hole's_capture_is": {"inverted": "HSE06, DD-r²SCAN and HISS", "not inverted": "r²SCAN"}, "range_of_λ_among_the_hybrids_as_percent_of_its_mean": 10}, "atoms_in_HSE06": {"orbital_that_takes_the_carrier": "By Löwdin's projections at x = 0.5 and one k-point, which can make like atoms differ, it has 80% on Ru1 (mostly d), and 1% on the half of the atoms that is furthest from the defect.", "bonds_and_near_distances_that_change_most_Å_from_+1_to_0": ["Ge4–O1 1.952 → 1.895", "O2–Ge3 1.952 → 1.895", "Ge1–O3 1.951 → 1.895", "O4–Ge2 1.951 → 1.895", "O1–Ru1 1.910 → 1.951", "O2–Ru1 1.910 → 1.951"], "columns": "atom | place at x = 0, in Å from the defect's middle | move to x = 1, in Å | moments at x = 0 and 1, in μB | Bader charges likewise", "nearest_atoms": ["Ru1 | 0.00 0.00 0.00 | 0.00 0.00 0.00 | 2.06 1.47 | 2.31 2.02", "O1 | -0.86 -0.86 -1.47 | -0.01 -0.01 -0.04 | 0.14 0.07 | -1.16 -1.21", "O2 | -0.86 -0.86 1.47 | -0.01 -0.01 0.04 | 0.14 0.07 | -1.16 -1.21", "O3 | 0.86 0.86 -1.47 | 0.01 0.01 -0.04 | 0.14 0.07 | -1.16 -1.21", "O4 | 0.86 0.86 1.47 | 0.01 0.01 0.04 | 0.14 0.07 | -1.16 -1.21", "O5 | 1.37 -1.37 0.00 | 0.01 -0.01 0.00 | 0.09 0.08 | -1.19 -1.22", "O6 | -1.37 1.37 0.00 | -0.01 0.01 0.00 | 0.09 0.08 | -1.19 -1.22", "Ge1 | 2.24 2.24 -1.44 | -0.03 -0.03 0.00 | 0.01 0.00 | 2.63 2.63", "Ge2 | 2.24 2.24 1.44 | -0.03 -0.03 0.00 | 0.01 0.00 | 2.63 2.63", "Ge3 | -2.24 -2.24 1.44 | 0.03 0.03 0.00 | 0.01 0.00 | 2.63 2.63", "Ge4 | -2.24 -2.24 -1.44 | 0.03 0.03 0.00 | 0.01 0.00 | 2.63 2.63"]}, "curves_in_HSE06": {"columns": "x | Q in u½Å | the cell's energy in eV above its own minimum, of Ru_Ge(+1) | of Ru_Ge(0). Brackets mark a point that the curve leaves out, as one charge's electrons are changing their state there or before it, and a dash one that wasn't obtained.", "points": ["-2.59 | -2.52 | 2.603 | 5.018", "-1.91 | -1.86 | 1.402 | 3.297", "-1.25 | -1.22 | 0.601 | 1.985", "-0.61 | -0.59 | 0.140 | 1.015", "0.00 | 0.00 | 0.000 | 0.396", "0.25 | 0.24 | 0.024 | 0.223", "0.50 | 0.49 | 0.096 | 0.099", "0.75 | 0.73 | 0.215 | 0.025", "1.00 | 0.97 | 0.382 | 0.000", "1.59 | 1.55 | 0.970 | 0.141", "2.22 | 2.16 | 1.882 | 0.602", "2.86 | 2.78 | (2.432) | 1.403", "3.52 | 3.42 | – | 2.604"]}, "host_crystal": {"primitive_cell_Å": ["0.0000 0.0000 2.8701", "4.4116 0.0000 0.0000", "0.0000 4.4116 0.0000"], "supercell_matrix": [[3, 0, 2], [-3, 2, 0], [-3, 0, 2]], "nearest_image_Å": 12.3, "means_over_directions_in_r²SCAN": {"optical_permittivity": 4.02, "static_permittivity": 13.1, "mean_longitudinal_optical_phonon_meV": 91}, "masses_of_one_band_and_valley_in_HSE06": {"electron": {"density_of_states": 0.27, "harmonic_mean": 0.27}, "hole": {"density_of_states": 1.3, "harmonic_mean": 1.3}}}, "run_times": ["HSE06 relaxation and search for lower electronic states in our DFT code, 3 runs (144 atoms): 26 to 28 s each on one H100.", "HSE06 in our DFT code: both charges' relaxations, the points of both curves, and the searches for lower electronic states (144 atoms): 180 s on one H100.", "HSE06 relaxation of the perfect supercell, and band edges in the primitive cell, in our DFT code (144 atoms): 15 s on one H100.", "HSE06 electron–phonon couplings with the band edges in our DFT code (144 atoms): 137 s on one H100.", "DD-r²SCAN in our DFT code: both charges' relaxations, the points of both curves, and the searches for lower electronic states (144 atoms): 224 s on one H100.", "DD-r²SCAN relaxation of the perfect supercell, and band edges in the primitive cell, in our DFT code (144 atoms): 16 s on one H100.", "HISS in our DFT code: both charges' relaxations, the points of both curves, and the searches for lower electronic states (144 atoms): 226 s on one H100.", "HISS relaxation of the perfect supercell, and band edges in the primitive cell, in our DFT code (144 atoms): 26 s on one H100.", "r²SCAN in our DFT code: both charges' relaxations, the points of both curves, and the searches for lower electronic states (144 atoms): 820 s on 32 vCPUs (AMD EPYC 9755).", "r²SCAN relaxation of the perfect supercell, and band edges in the primitive cell, in our DFT code (144 atoms): 33 s on 32 vCPUs (Intel Xeon)."]}